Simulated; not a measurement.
{"material": "amorphous Al₅₄Hf₃₂Zr₁₄ oxide", "nominal_atomic_percent": {"Al": 19.78, "Hf": 11.72, "O": 63.37, "Zr": 5.13}, "how_its_cells_were_made": "The learned potential PET-MAD-S 1.6 cooled 6 melts of about 101 atoms (starting temperature 3700 to 4400 K) at 82 to 96 K/ps, with its pressure corrected to DFT's, to 45% of their starting temperature, and then to 300 K in a few ps. VASP, in r²SCAN+rVV10 without spin, then relaxed each glass's atoms and volume at 0 K. Springs kept the hot anions from pairing. So fast a quench leaves more disorder than a real glass has, and the composition may really crystallise or unmix.", "cell": "Number 5 of 6. One cell's values scatter about the glass's.", "atoms_in_the_cell": {"Al": 20, "Hf": 12, "O": 64, "Zr": 5}, "structure": {"method": "A learned potential's quench, last relaxed in r²SCAN+rVV10 by our DFT code.", "cubic_cell_side_angstrom": 10.413, "positions_angstrom": {"Al": [[6.55, 2.92, 5.74], [5.33, 5.59, 6.89], [9.35, 9.77, 2.49], [6.17, 7.35, 5.01], [7.75, 8.2, 0.68], [6.79, 7.97, 8.18], [0.67, 1.53, 2.56], [1.76, 3.09, 5.23], [2.19, 9.5, 7.97], [4.51, 4.74, 3.98], [3.4, 7.85, 3.59], [8.76, 3.31, 3.53], [8.73, 0.62, 5.17], [10.29, 9.88, 10.23], [0.42, 7.31, 1.27], [7.4, 0.95, 7.85], [8.36, 2.11, 10.34], [3.94, 3.24, 7.82], [8.79, 8.33, 5.79], [6.22, 3.68, 1.6]], "Hf": [[4.72, 0.06, 9.02], [7.44, 4.36, 8.7], [9.78, 4.55, 6.47], [0.17, 4.33, 9.71], [2.66, 6.1, 8.95], [0.17, 1.46, 7.86], [1.54, 10.08, 4.93], [5.4, 6.44, 0.82], [10.16, 7.4, 8.34], [5.34, 9.97, 5.69], [3.08, 8.87, 1.01], [2.95, 2.71, 0.22]], "O": [[5.94, 8.05, 6.61], [2.95, 3.65, 3.65], [4.0, 9.66, 7.37], [9.84, 0.53, 3.72], [0.25, 2.69, 6.09], [10.17, 5.7, 1.92], [1.94, 6.96, 2.21], [7.14, 2.26, 9.03], [4.11, 1.92, 9.01], [5.26, 3.15, 4.47], [7.55, 9.7, 5.23], [10.27, 0.39, 1.37], [6.6, 9.9, 8.45], [0.81, 6.4, 10.01], [3.46, 4.3, 9.21], [8.88, 3.78, 0.08], [1.14, 8.79, 0.6], [8.45, 8.16, 7.55], [7.74, 9.68, 1.68], [1.69, 1.59, 4.14], [3.78, 7.2, 10.13], [5.59, 0.57, 3.66], [6.17, 1.34, 6.58], [2.26, 8.19, 5.06], [2.96, 3.09, 6.45], [9.11, 4.77, 4.5], [6.46, 7.85, 9.96], [4.87, 10.07, 0.63], [1.28, 2.45, 9.47], [9.63, 3.29, 8.21], [7.89, 7.23, 4.68], [9.67, 8.06, 2.53], [8.87, 0.92, 6.92], [1.1, 5.18, 7.8], [3.62, 0.39, 5.07], [7.94, 2.17, 4.61], [10.14, 9.39, 5.53], [7.79, 3.98, 6.63], [2.32, 1.59, 1.74], [10.36, 3.1, 2.77], [5.48, 3.86, 7.28], [3.65, 6.05, 7.12], [1.65, 0.39, 6.81], [3.23, 6.07, 4.17], [9.25, 0.85, 9.54], [4.84, 2.36, 1.6], [0.44, 9.66, 8.57], [2.89, 9.87, 9.58], [5.62, 5.68, 5.14], [6.48, 6.11, 8.09], [6.23, 4.62, 0.03], [9.26, 8.29, 10.22], [10.19, 6.77, 6.28], [9.09, 5.65, 8.63], [5.04, 4.97, 2.27], [1.87, 4.29, 0.88], [4.96, 8.4, 4.38], [1.83, 7.72, 7.79], [7.57, 4.3, 2.63], [4.43, 7.67, 2.07], [7.38, 2.08, 1.39], [2.69, 9.5, 2.93], [1.13, 4.81, 5.0], [7.2, 6.91, 1.74]], "Zr": [[6.15, 0.56, 1.85], [3.79, 1.73, 3.54], [1.96, 6.43, 5.96], [1.57, 5.03, 2.78], [8.55, 6.12, 3.07]]}}, "density": {"method": "The volume that VASP's r²SCAN+rVV10 gave after the learned potential's quench.", "known_error": "It was 4% from the measured density (root mean square) in 45 oxide glasses and dense films.", "g_per_cm3": 6.12}, "thermal_conductivity": {"method": "Calculated by the harmonic theory of Allen and Feldman, in r²SCAN+rVV10 without spin, by our plane-wave PAW DFT code. That relaxed the cell's atoms again at its volume, to 0.003 eV/Å, and found its force constants by perturbation theory, at 500 eV and Γ. They were interpolated to 4×4×4 wavevectors, with the long-ranged forces of the Born charges. A mode's diffusivity sums its couplings to the others by the heat flux, and we gave that sum's delta function a Gaussian's standard deviation of 1.3 meV, which is four spacings of the lower half of the modes. The modes have Bose–Einstein statistics, and the structure is frozen at every temperature. Anharmonicity, the long free paths of sound waves, any electrons' heat and a film's interfaces are left out.", "known_error": "It usually reads low, and it failed its check on films. For about 55 bulk oxide glasses at room temperature, it gave a median 0.8 of the measured value, and 0.65 to 1.1 for eight in ten. About a quarter of those were measured as diffusivities, which we multiplied by our own heat capacities. For 19 oxide and nitride films the median was 0.8 too, but that range was 0.5 to 1.6, and it predicted the changes between one laboratory's films no better than assuming none. In–Zn and In–Ga–Zn oxides read 0.45 to 0.75, and no oxide of Hf or Zr could be checked. Other temperatures are nearly unchecked, and the cold values can be much lower still, as Si₃N₄'s was at 100 K.", "cautions": ["Some of these results are doubtful; see the notes after them."], "at_300_k_w_per_m_k": 1.03, "along_x_y_and_z_at_300_k_w_per_m_k": [1.0, 1.05, 1.03], "by_temperature_w_per_m_k": {"100 K": 0.434, "150 K": 0.646, "200 K": 0.811, "250 K": 0.936, "300 K": 1.03, "400 K": 1.15, "500 K": 1.21, "600 K": 1.26}, "notes_on_the_results": {"cautions": ["In this cell, some interpolated modes away from Γ are imaginary, and are left out."]}}, "dielectric_response": {"method": "Perturbation theory in r²SCAN+rVV10 by our DFT code, on a shifted 2×2×2 mesh, with the ions' part from the harmonic modes at Γ. One soft mode can dominate that part in a cell.", "known_error": "These weren't themselves checked against measurements. In 356 oxide cells both constants were a median 2% above those of a method in VASP, whose static constant erred by about 25% against measured oxides. That one was 1.6 to 1.8 times too high for five of nine films with much La or Zr, and only 0.4 to 0.6 of the four highest measured constants, those of Nb₂O₅, SrTa₂O₆, LaLuO₃ and a bismuth borate.", "electronic_dielectric_constant": 3.78, "static_dielectric_constant": 17.2, "mean_born_charges_e": {"Al": 2.95, "Hf": 4.82, "O": -2.2, "Zr": 4.77}}, "run_times": ["r²SCAN+rVV10 relaxation, perturbation theory with a field and Allen–Feldman sums in our DFT code (101 atoms): 562 s on 16 vCPUs (AMD EPYC)."]}